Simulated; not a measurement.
{"material": "amorphous Tb₀.₉Sc₀.₁O₁.₅ on 4H-SiC", "family": "amorphous insulators on GaN and silicon carbide", "design": {"channel": "4H-SiC", "host": "Tb", "guest": "Sc", "share": 0.1, "nitrogen": 0}, "what": "one cell of amorphous Tb₀.₉Sc₀.₁O₁.₅", "formula": "Sc4Tb36O60", "method": "Quenched from the melt with the learned potential PET-MAD, which also gave the vibrations, and relaxed with its cell in r²SCAN (our DFT code). The gap with vibrations is from one snapshot, so its difference from the gap at rest is noisy. A gap is at Γ. It passes over one filled level for every 20 anions, and up to as many empty ones that are spread over fewer than ten atoms. The optical permittivity is from r²SCAN in VASP.", "check_against_measurements": {"summary": "Barriers for holes were compared with 18 photoemission values from three groups, mostly of simple oxides on GaN. A change of insulator within one group's values was 0.63 eV off, against 1.03 eV for predicting no change, but among the metal oxides alone it was hardly better than predicting no change. Barriers for electrons failed the same check (1.6 eV off, no better than no change), and oxynitrides, the interface's own dipole and the other properties are unchecked.", "properties": {"barrier for holes": {"bar": "missed, with an error in a change of 0.63 eV, where 0.5 was allowed and predicting no change gives 1.03", "least_change_taken_as_resolved": "0.65 eV"}}, "failed": {"barrier for electrons": "an error in a change of 1.63 eV, against a bar of 0.50 and 1.60 for predicting no change"}}, "known_limit": "Against 12 measured cases on GaN and SiC, ten of this method's conduction edges were within about 0.8 eV, as often high as low. MgO's was about 3 eV too low, and that of an oxide of Al and Ti 1.5 eV too high. So a change in the barrier for electrons between insulators was no better than predicting none. Where our DFT code holds a lanthanide's 4f shell in the core, it uses pslibrary's PAW files with an added f projector. That projector was set by agreement with VASP, so a repeat in VASP isn't wholly independent.", "caveats": ["The learned potential treated Tb as Y. DFT has Tb with its 4f shell in the core, so the edges leave out any 4f levels.", "By our own rule, a cell is partly crystallised if its cations' strongest Bragg peak is over half a perfect crystal's. Glassy ones have 0.15 to 0.4 of it, and some lie between.", "The hybrid's gaps of these glasses can miss those of real films by about 2 eV either way. Silica's is 9.9 eV against a measured 8.9 (Afanas'ev and Stesmans, 2000), and MgO's barriers on GaN are 2.3 eV for holes and 0.1 for electrons, against a measured 1.2 and 2.8 (Supardan and colleagues, 2019)."], "quench_ps": 13.8, "partly_crystallised": false, "density_g_cm3": 7.463, "optical_permittivity_zz": 3.851, "gap_ev": {"r2scan": 3.904, "hse06": 4.881, "dielectric_dependent_pbe0": 5.7, "dielectric_dependent_pbe0_with_vibrations": 5.45}, "cations": {"Sc": {"anions_around": 5.5, "median_bond_angstrom": 2.098}, "Tb": {"anions_around": 5.917, "median_bond_angstrom": 2.281}}, "largest_force_left_ev_angstrom": 0.034, "structure_from_learned_potential": {"lattice_angstrom": [[11.465, 0.0, 0.0], [0.0, 11.465, 0.0], [0.0, 0.0, 11.465]], "sites_fractional": [["O", 0.7884, 0.3085, 0.2488], ["Tb", 0.2232, 0.41, 0.8107], ["Tb", 0.6003, 0.7715, 0.5607], ["Tb", 0.0237, 0.1736, 0.0194], ["O", 0.5112, 0.6525, 0.4531], ["O", 0.6546, 0.2792, 0.7737], ["O", 0.0216, 0.323, 0.1683], ["Tb", 0.8226, 0.8999, 0.2841], ["Tb", 0.1724, 0.2749, 0.29], ["Tb", 0.7664, 0.4175, 0.0521], ["O", 0.8827, 0.3937, 0.7318], ["O", 0.2814, 0.4368, 0.1605], ["Tb", 0.1774, 0.7179, 0.6473], ["Tb", 0.1373, 0.4923, 0.4798], ["O", 0.6404, 0.1289, 0.5052], ["O", 0.9071, 0.5411, 0.1114], ["O", 0.9521, 0.8885, 0.6097], ["O", 0.0216, 0.3367, 0.4148], ["Tb", 0.6147, 0.616, 0.2883], ["O", 0.2399, 0.9862, 0.0019], ["Tb", 0.4234, 0.488, 0.4918], ["Sc", 0.4022, 0.6509, 0.808], ["O", 0.6441, 0.7933, 0.9676], ["O", 0.8214, 0.0646, 0.1831], ["O", 0.433, 0.6834, 0.2172], ["Tb", 0.802, 0.0255, 0.5588], ["O", 0.7942, 0.6078, 0.3689], ["Tb", 0.899, 0.4576, 0.3116], ["O", 0.1733, 0.2564, 0.9342], ["Tb", 0.8774, 0.7121, 0.5117], ["O", 0.2829, 0.5675, 0.7099], ["O", 0.9056, 0.0512, 0.3988], ["Tb", 0.482, 0.0612, 0.3841], ["O", 0.7417, 0.8586, 0.4727], ["O", 0.464, 0.0514, 0.7781], ["O", 0.0187, 0.6043, 0.6018], ["O", 0.7531, 0.0063, 0.7566], ["Tb", 0.0642, 0.7301, 0.2339], ["O", 0.6636, 0.5624, 0.1178], ["O", 0.2792, 0.3641, 0.4417], ["O", 0.3746, 0.5096, 0.9305], ["Tb", 0.0777, 0.9511, 0.4527], ["Tb", 0.2124, 0.8076, 0.9383], ["O", 0.0754, 0.108, 0.1942], ["Tb", 0.6009, 0.948, 0.8564], ["O", 0.5705, 0.188, 0.2689], ["Sc", 0.9206, 0.171, 0.2724], ["O", 0.079, 0.4965, 0.9004], ["O", 0.9235, 0.8142, 0.1438], ["Sc", 0.9501, 0.3233, 0.5849], ["O", 0.3944, 0.125, 0.5385], ["O", 0.5288, 0.4347, 0.3305], ["Tb", 0.5259, 0.3969, 0.8776], ["O", 0.556, 0.3667, 0.5626], ["O", 0.2276, 0.8623, 0.5344], ["O", 0.4169, 0.9342, 0.2542], ["O", 0.6746, 0.7951, 0.2134], ["O", 0.536, 0.5476, 0.7477], ["O", 0.3903, 0.7398, 0.9801], ["Tb", 0.933, 0.8936, 0.7993], ["O", 0.1627, 0.1201, 0.4183], ["O", 0.7214, 0.4943, 0.8819], ["O", 0.0744, 0.7594, 0.8107], ["O", 0.3859, 0.29, 0.782], ["O", 0.3042, 0.8011, 0.7676], ["Tb", 0.707, 0.4455, 0.6636], ["Tb", 0.3594, 0.9469, 0.6479], ["Tb", 0.9527, 0.5753, 0.7924], ["Tb", 0.2469, 0.0139, 0.1922], ["O", 0.2243, 0.0745, 0.7095], ["Tb", 0.2257, 0.2078, 0.5685], ["Tb", 0.6743, 0.1538, 0.1088], ["O", 0.8517, 0.7226, 0.8738], ["Tb", 0.8294, 0.1928, 0.8057], ["O", 0.068, 0.5511, 0.3054], ["Tb", 0.5264, 0.1977, 0.6583], ["O", 0.9698, 0.8092, 0.3784], ["O", 0.9643, 0.0597, 0.8813], ["Tb", 0.5172, 0.8395, 0.1122], ["Tb", 0.4447, 0.329, 0.1937], ["O", 0.1797, 0.6677, 0.0816], ["Tb", 0.3509, 0.7798, 0.381], ["O", 0.9087, 0.1676, 0.6323], ["O", 0.1878, 0.8617, 0.2935], ["O", 0.8026, 0.3876, 0.5], ["O", 0.3309, 0.1809, 0.2349], ["O", 0.4691, 0.8939, 0.4939], ["O", 0.8299, 0.24, 0.9933], ["Tb", 0.0937, 0.4807, 0.0883], ["O", 0.7489, 0.6456, 0.6467], ["O", 0.1255, 0.3596, 0.6426], ["O", 0.5758, 0.3205, 0.0488], ["Tb", 0.7931, 0.7058, 0.069], ["Tb", 0.6719, 0.6702, 0.8246], ["Sc", 0.3446, 0.6002, 0.0891], ["O", 0.5701, 0.0177, 0.0313], ["Tb", 0.659, 0.3004, 0.4031], ["O", 0.5437, 0.7975, 0.74], ["O", 0.2694, 0.6251, 0.4732], ["Tb", 0.2984, 0.1258, 0.8698]]}, "structure_after_r2scan": {"lattice_angstrom": [[11.624, 0.044, 0.152], [0.044, 11.373, 0.211], [0.152, 0.211, 11.554]], "sites_fractional": [["O", 0.7906, 0.3125, 0.2518], ["Tb", 0.2164, 0.4049, 0.8052], ["Tb", 0.5992, 0.7716, 0.5562], ["Tb", 0.0142, 0.17, 0.0234], ["O", 0.5065, 0.6536, 0.4534], ["O", 0.6483, 0.2794, 0.7797], ["O", 0.0185, 0.3246, 0.1695], ["Tb", 0.823, 0.9026, 0.282], ["Tb", 0.1734, 0.2777, 0.288], ["Tb", 0.7702, 0.4228, 0.0522], ["O", 0.8795, 0.3833, 0.7274], ["O", 0.279, 0.4315, 0.1651], ["Tb", 0.1814, 0.709, 0.6489], ["Tb", 0.1327, 0.4924, 0.4761], ["O", 0.6377, 0.1319, 0.5098], ["O", 0.9088, 0.5453, 0.1127], ["O", 0.9484, 0.8859, 0.6036], ["O", 0.0213, 0.3351, 0.4124], ["Tb", 0.6151, 0.6185, 0.2885], ["O", 0.2444, 0.9781, 0.0044], ["Tb", 0.4158, 0.4871, 0.4945], ["Sc", 0.4048, 0.6412, 0.8123], ["O", 0.6434, 0.7965, 0.9671], ["O", 0.8324, 0.0728, 0.1782], ["O", 0.4317, 0.6808, 0.2161], ["Tb", 0.7995, 0.0264, 0.5584], ["O", 0.7915, 0.6132, 0.3682], ["Tb", 0.8981, 0.4616, 0.311], ["O", 0.1667, 0.2508, 0.9341], ["Tb", 0.8775, 0.7122, 0.5125], ["O", 0.301, 0.5573, 0.7009], ["O", 0.9041, 0.0533, 0.3972], ["Tb", 0.4712, 0.0671, 0.3798], ["O", 0.7428, 0.8609, 0.4708], ["O", 0.4566, 0.0471, 0.7789], ["O", 0.018, 0.603, 0.6036], ["O", 0.7543, 0.0107, 0.7562], ["Tb", 0.0661, 0.7347, 0.231], ["O", 0.6655, 0.5682, 0.1162], ["O", 0.2762, 0.3634, 0.4402], ["O", 0.362, 0.5033, 0.9327], ["Tb", 0.0763, 0.9485, 0.4507], ["Tb", 0.215, 0.8039, 0.9349], ["O", 0.0812, 0.1107, 0.1978], ["Tb", 0.6013, 0.952, 0.854], ["O", 0.5765, 0.1897, 0.2707], ["Sc", 0.9227, 0.1775, 0.2731], ["O", 0.0765, 0.4966, 0.8968], ["O", 0.9249, 0.8186, 0.1412], ["Sc", 0.9485, 0.32, 0.5812], ["O", 0.3924, 0.1283, 0.5423], ["O", 0.5275, 0.4351, 0.3347], ["Tb", 0.5096, 0.3808, 0.8827], ["O", 0.5556, 0.3726, 0.5679], ["O", 0.2277, 0.86, 0.5359], ["O", 0.4173, 0.9344, 0.2534], ["O", 0.6738, 0.8008, 0.21], ["O", 0.5482, 0.5396, 0.7753], ["O", 0.3938, 0.7333, 0.9771], ["Tb", 0.9408, 0.8979, 0.7934], ["O", 0.1627, 0.1188, 0.4198], ["O", 0.7674, 0.5113, 0.8811], ["O", 0.0796, 0.7627, 0.8094], ["O", 0.3792, 0.2848, 0.7844], ["O", 0.3078, 0.7886, 0.7656], ["Tb", 0.7062, 0.4451, 0.6662], ["Tb", 0.3602, 0.9421, 0.6483], ["Tb", 0.9415, 0.5699, 0.7954], ["Tb", 0.2498, 0.0152, 0.1904], ["O", 0.2189, 0.0646, 0.7121], ["Tb", 0.22, 0.2029, 0.5677], ["Tb", 0.6774, 0.1553, 0.1079], ["O", 0.8528, 0.7364, 0.8681], ["Tb", 0.8296, 0.1935, 0.8055], ["O", 0.0676, 0.5525, 0.3023], ["Tb", 0.5238, 0.1972, 0.6587], ["O", 0.9692, 0.8109, 0.3741], ["O", 0.9622, 0.0621, 0.8832], ["Tb", 0.5162, 0.8394, 0.1102], ["Tb", 0.4486, 0.3313, 0.2017], ["O", 0.1827, 0.667, 0.0809], ["Tb", 0.3514, 0.7811, 0.382], ["O", 0.9126, 0.1617, 0.6303], ["O", 0.1885, 0.8624, 0.2949], ["O", 0.8024, 0.3875, 0.5001], ["O", 0.3387, 0.1777, 0.2473], ["O", 0.4664, 0.8955, 0.491], ["O", 0.8285, 0.2435, 0.9918], ["Tb", 0.0932, 0.483, 0.0841], ["O", 0.7431, 0.645, 0.6442], ["O", 0.1217, 0.358, 0.6413], ["O", 0.5777, 0.3262, 0.0538], ["Tb", 0.7967, 0.7128, 0.0648], ["Tb", 0.6759, 0.6753, 0.8266], ["Sc", 0.3443, 0.5983, 0.0915], ["O", 0.5742, 0.023, 0.0289], ["Tb", 0.6598, 0.3026, 0.4063], ["O", 0.5465, 0.8007, 0.7364], ["O", 0.2646, 0.6239, 0.4707], ["Tb", 0.2902, 0.1183, 0.8677]]}, "run_times": ["r²SCAN and HSE06 on the channel's crystal in our DFT code (8 atoms): 8 s on 16 vCPUs (Intel Xeon).", "melt, quench and vibrations of the glass with PET-MAD, 6 runs (100 atoms): 1,042 to 1,573 s each on 4 vCPUs (AMD EPYC, Intel Xeon).", "r²SCAN relaxation of the glass in our DFT code, 6 runs (100 atoms): 205 to 774 s each on 16 vCPUs (Intel Xeon).", "levels of the glass in our DFT code, once with HSE06 and twice with dielectric-dependent PBE0, 6 runs (100 atoms): 378 to 716 s each on 16 vCPUs (Intel Xeon).", "melt and quench of the insulator on the channel with PET-MAD, 10 runs (275 atoms): 1,045 to 3,206 s each on 16 vCPUs (AMD EPYC, Intel Xeon).", "r²SCAN relaxation of the stack in our DFT code, 10 runs (371 atoms): 360 to 822 s each on 16 vCPUs (Intel Xeon)."]}